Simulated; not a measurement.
{"series": "Crystals of Ir with 1 ligand bound by 1 C, 1 ligand bound by 5 C and 1 P", "what_changes": "the ligands, or the crystal's form", "about": "These values are gathered from the members' own records, and the series may have further members that aren't given here. A pair of members is compared in the methods that have both. The methods disagree on it if two put it in opposite orders, each by more than any stated margin, and it's otherwise too close to tell if one is within that margin. Signs are counted likewise. A percentage is null where the mean size is within the margin. Agreement between methods doesn't show that they're right.", "quantities": [{"quantity": "the static energy of sublimation, in kJ/mol", "methods_and_checks": ["Plane-wave PAW DFT in VASP 6.6.1, at 520 eV, without spin–orbit coupling. rev-vdW-DF2 relaxed the crystal, with its cell and in its starting symmetry unless a mode at Γ proved clearly unstable, and the free molecule. r²SCAN-D4, r²SCAN+rVV10 and, in all but the dearest crystals, PBE0-D4 are single points on those structures. The compound is taken to stay this crystal and to evaporate whole: melting, other crystal forms, the loss of a ligand and decomposition weren't calculated, so a value doesn't show that it can be sublimed. In a check against measurements, rev-vdW-DF2 met our marks for enthalpies and temperatures, but missed our mark for changes between like compounds. They're mostly halides, carbonyls, cyclopentadienyls and β-diketonates, with no amide or alkoxide. Some vibrations, single points and gases' shapes were redone after its first scores. On 69 measured crystals the enthalpy's mean error was 13% in rev-vdW-DF2, 13% in r²SCAN-D4, 19% in r²SCAN+rVV10 and 11% in PBE0-D4, with biases of +8%, +3%, +17% and +3%. Part of that is the measurements', as two of one compound differ by 13% on average, in the 39 that have several. In rev-vdW-DF2 the change between 92 like pairs was off by 14 kJ/mol (81% of its mean size), with the right sign in 40 of the 53 changes of 10 kJ/mol or more. On 29, the kelvins at which a measured pressure is reached were off by 8%, 12%, 8% and 12%, in that order of methods, and the pressures by a mean 1.0, 1.6, 1.0 and 1.7 powers of ten. For the 16 metal-organics, hypothetical packings included, log10 of the calculated pressure over the measured one averaged +1.2, +1.9, +0.1 and +2.4, and 9 M(acac)3's entropies of sublimation were 12 to 20% too high, which r²SCAN+rVV10's high enthalpies offset. Hypothetical packings were off by 24% in 25 enthalpies and 15% in 6 temperatures, in rev-vdW-DF2. The worst temperature, ZrBr4's, was off by -44%."], "members": [{"member": "Ir(C11H18P)(CO) (C11H18P is CCP(CC)CCc1cc[cH-]c1) in Pna2_1, hypothetical, packed as its analogue in COD 7012482", "rev-vdW-DF2": 120.5, "r²SCAN-D4": 113.8, "r²SCAN+rVV10": 126.2, "PBE0-D4": 111.9}, {"member": "Ir(C15H26P)(CO) (C15H26P is CCP(CC)CC[c-]1c(C)c(C)c(C)c1C) in P2_1/c, COD 7006567", "rev-vdW-DF2": 134.8, "r²SCAN-D4": 123.8, "r²SCAN+rVV10": 140.0, "PBE0-D4": 119.7}], "agreement": {"margin": 2.0, "all methods": {"on_each_member's_sign": {"agree": 2, "disagree": 0}, "on_each_pair's_order": {"agree": 1, "disagree": 0}}, "r²SCAN-D4 against rev-vdW-DF2": {"on_each_member's_sign": {"agree": 2, "disagree": 0}, "on_each_pair's_order": {"agree": 1, "disagree": 0}, "mean_difference": -8.85, "mean_absolute_difference_as_percent_of_the_mean_size": 6.9, "mean_absolute_difference_in_changes_between_members_as_percent_of_their_mean_size": 30.1}, "r²SCAN+rVV10 against rev-vdW-DF2": {"on_each_member's_sign": {"agree": 2, "disagree": 0}, "on_each_pair's_order": {"agree": 1, "disagree": 0}, "mean_difference": 5.45, "mean_absolute_difference_as_percent_of_the_mean_size": 4.3, "mean_absolute_difference_in_changes_between_members_as_percent_of_their_mean_size": 3.5}, "PBE0-D4 against rev-vdW-DF2": {"on_each_member's_sign": {"agree": 2, "disagree": 0}, "on_each_pair's_order": {"agree": 1, "disagree": 0}, "mean_difference": -11.9, "mean_absolute_difference_as_percent_of_the_mean_size": 9.3, "mean_absolute_difference_in_changes_between_members_as_percent_of_their_mean_size": 45.5}}}]}